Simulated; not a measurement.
{"formula": "NbSn2", "space_group": "Fddd", "property": "Bader charges", "method": {"name": "r²SCAN, with Bader's analysis of the density", "program": "our DFT code", "known_error": "In our tests on over 100 crystals, our DFT code's and VASP's mean charges of an element differed by 0.01 e in the median, and by about 0.3 e at most, in perchlorates, where our DFT code's match a calculation with all the electrons."}, "notes": ["A Bader charge is not an oxidation state: in a salt it's usually smaller, and in an alloy it also counts how the atoms share the space.", "Our own script averages the atoms' charges, and gives any maximum of the density on a bond between two like atoms of a non-metal or metalloid to those atoms.", "Electrons between the atoms, as in an electride, count as an atom's unless the density has a maximum there.", "The values leave out spin–orbit coupling."], "caution": "The crystal's structure or ground state is in some doubt; see the notes after the results.", "structure": {"origin_choice": 2, "cell": {"a": 5.701, "b": 9.873, "c": 19.209}, "sites": [["Nb", "16g", 0.125, 0.125, 0.2523], ["Sn", "16f", 0.125, 0.2932, 0.125], ["Sn", "16g", 0.125, 0.125, 0.5422]], "relaxed_in": "r²SCAN", "starting_structure": "a measured one from the Crystallography Open Database"}, "values": {"mean_charges_e": {"Nb": 0.6, "Sn": -0.3}, "mean_basin_volumes_Å3": {"Nb": 16.9, "Sn": 25.4}}, "ground_state": {"method": "r²SCAN", "program": "our DFT code", "energy_above_hull_meV_per_atom": 0, "magnetic_order": "none"}, "notes_on_the_results": {"notes": ["The remaining notes are on the crystal's structure and ground state.", "Only estimates put some other structures of this formula higher, so one may still be lower. They rest on stored DFT results in our DFT code's r²SCAN+rVV10, shifted by a fit to the scale of our DFT code's r²SCAN. Only the shift depends on structures that a learned potential relaxed."]}, "run_times": {"this_property": ["Our DFT code, r²SCAN single point with Bader charges (12 atoms, 324 k-points): 10 s on 16 vCPUs (AMD EPYC)."]}}